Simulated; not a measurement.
{"formula": "Ni8Rh6Zn", "space_group": "P-1", "property": "magnetic ground state among collinear orders", "method": {"name": "r²SCAN", "program": "dft", "known_error": "On metals of V to Ni other than oxides and halides in our tests, it told rightly whether a magnet has a net moment or is an antiferromagnet in 82 of 96, made strong magnets' net moments 14% too large on average, and gave moments to 13 of 22 that have no magnetic order. Its competing phases and elements may have used any of our builds. Put on one zero, their energies agreed within 0.13 meV per atom in nine of ten, but about one magnetic run in fifty ended in another state."}, "notes": ["The moments are spins alone, and a site's is that within a sphere whose radius is about 0.4 of its atom's shortest bond.", "A label such as Ni1 counts that element's sites, in the structure's order.", "Moments that are too large can reverse the polarisation's sign, as they do in iron.", "In our tests r²SCAN made most magnetic metals' net moments too large, a few by over half. A weak moment can be several times too large, and even a large one may not be real."], "caution": "Some of these results are doubtful; see the notes after them.", "values": {"magnetic_order": "ferromagnetic", "kind_of_order_is_decided_in_this_method": true, "net_moment_μB_per_formula_unit": 11.27, "magnetisation_T": 0.72, "site_moments_μB": {"Ni1": 0.94, "Ni2": 0.86, "Ni3": 0.95, "Ni4": 0.92, "Rh1": 0.79, "Rh2": 0.76, "Rh3": 0.79, "Zn": -0.03}, "spin_polarisation_at_fermi_level_percent": -49, "list_of_orders": [{"order": "parallel spins", "energy_meV_per_magnetic_atom": 0}, {"order": "spins opposed in half of the Ni3–Ni3 pairs at 2.54 Å, none of the Ni1–Rh1 pairs at 2.55 Å, none of the Ni2–Ni2 pairs at 2.60 Å and half of the Ni4–Ni4 pairs at 2.60 Å (0.2 to 0.8 μB on only 5/6 of the Rh)", "energy_meV_per_magnetic_atom": 20}, {"order": "spins opposed in none of the Ni3–Ni3 pairs at 2.54 Å, none of the Ni1–Rh1 pairs at 2.55 Å, all of the Ni2–Ni2 pairs at 2.60 Å and all of the Ni4–Ni4 pairs at 2.60 Å (0.6 μB on only 2/3 of the Rh)", "energy_meV_per_magnetic_atom": 31}]}, "structure": {"cell": {"a": 4.517, "b": 6.807, "c": 6.803, "alpha": 73.18, "beta": 71.26, "gamma": 70.91}, "sites": [["Ni", "2i", -0.0011, 0.6683, 0.6682], ["Ni", "2i", 0.3975, 0.201, 0.0043], ["Ni", "2i", 0.4, 0.5312, 0.3363], ["Ni", "2i", 0.4021, 0.8626, 0.6665], ["Rh", "2i", 0.2017, 0.2734, 0.6595], ["Rh", "2i", 0.2048, 0.599, 0.997], ["Rh", "2i", 0.2088, 0.9348, 0.3318], ["Zn", "1a", 0, 0, 0]], "relaxed_in": "r²SCAN", "starting_structure": "a calculated one from the Alexandria database"}, "ground_state": {"method": "r²SCAN", "program": "dft", "energy_above_hull_meV_per_atom": 35}, "notes_on_the_results": {"notes": ["By their coarse meshes of k-points, the list's energies can be several meV off.", "The polarisation is averaged over about 0.1 eV, and is negative since it favours the minority spin.", "This is the lowest state found from 47 collinear starts. The list's distances and energies, per Ni or Rh atom, are from rougher runs with fewer k-points, on the structure relaxed from parallel spins. With the two compared states relaxed and with the full k-points, the best other state lies 18.9 meV per Ni or Rh atom higher. The list leaves out further states, from +35 up.", "The ground state leaves out spin–orbit coupling, which is strong on Rh, and can change or remove the moments, and with them the order and any gap."]}}